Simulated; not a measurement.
{"material": "amorphous SiO₂/largely crystalline HfO₂ with an oxide layer of C, at 10.9×10¹⁴ cations/cm²", "family": "thinner and thicker dipole layers between amorphous silica and largely crystalline hafnia", "design": {"dopant": "C", "codopant": null, "share": 50, "cations": 12}, "added_cations_1e14_per_cm2": {"C": 10.88}, "method": "Learned potentials made this structure. NEP89 quenched the two films, and PET-MAD relaxed them, and then, with every mass set to 25 u, melted the middle of the stack at 5000 K, held it at 3200 K for 4.5 ps, cooled it to 1400 K in 9 ps and then to 100 K, and relaxed it. r²SCAN at 500 eV (PAW, Γ point, dipole correction) then relaxed it for up to 12 steps, towards 0.12 eV/Å. Atoms tagged 0 stayed where the potentials put them, and those tagged 2 moved as one body. The undoped stacks' and crystalline oxides' values were calculated beforehand in the DFT code, with the same PAW files. A threshold shift is the vacuum step of a blank, which is the same stack with a layer of HfO₂, less this stack's. In trials with C alone, at eight cations a cell, no chain of bonds joined the silica to the hafnia in 12 of 16 cells. The shift of such a cell is that of two separate faces with the oxide between them, and not of a bonded gate stack. About half of the carbon was free CO₂. The blank's layer has as many cations as this one. What HSE06 adds to the blank is taken from a blank with eight. No cell was tested for whether bonds still join the silica to the hafnia.", "check_against_measurements": "At this dose the method failed its check. With La, Al and Y, mean shifts from the blank were 0.37 V off, where predicting no shift gives 0.29, though the three came out in the measured order. From the stack with no layer, which wasn't the check's zero, they were 0.20 V off. The measured values were interpolated or scaled from other doses, and the other elements and quantities are unchecked at this one. No measured shift was compared for C.", "limits": "There is no silicon channel, gate metal or fixed charge, and the layer was put at the interface by hand. The potentials have no explicit long-range electrostatics. PET-MAD's energies favour large dipoles more than r²SCAN's do, so it probably exaggerates differences between layers. The slab's free faces can set its gap. The melt's height is fixed by an assumed volume for each oxide, which the added thickness mostly repeats.", "note": "This is one small glass. Its step scatters from glass to glass by 0.6 to 1.2 V, depending on the layer, so only the mean of many is a prediction. A state's shares are as the DFT code divides it among the atoms, and another division would give other shares.", "zero_of_the_shifts": "The blank only adds HfO₂ to HfO₂, which should shift nothing, yet its vacuum step lies 0.41 ± 0.05 V from that of the stack with no layer, for an unknown cause. So the zero of these shifts is unsure by about that much, and those from the blank were mostly more negative than the measured ones.", "left_out_of_the_mean_because": "the gap was under 0.2 eV", "r2SCAN": {"vacuum_step_hafnia_less_silica_eV": 0.507, "slab_gap_eV": 0.168, "highest_filled_state_shares": {"O": 0.98, "Si": 0.0, "Hf": 0.02, "C": 0.0}, "lowest_empty_state_shares": {"O": 0.98, "Si": 0.0, "Hf": 0.01, "C": 0.0}, "threshold_shift_V": -2.115, "largest_force_left_eV_per_angstrom": 2.805, "dopants": {"C": {"effective_coordination_number": 1.94, "oxygen_bond_angstrom": 1.169, "share_of_its_oxygens_on_Si": 0.08, "share_of_its_oxygens_on_Hf": 0.12}}, "Si_O_Si_bridges": 47, "oxygens_on_one_Si": 2, "O_O_bonds": 1}, "structure_from_the_learned_potentials": {"cell_angstrom": [10.5, 10.5, 33.0], "elements": "O Si O O O O Si O O O Si O O O Si O O Si O Si O Si O O O Si O Si Si O Si Si O O O O Si O O O O O Si O O O O O Si Si Si Si O O O O O O O O Si O O Si Si Si O O Si O Si O Hf O O O Hf Hf Hf O O O Hf Hf O O O Hf Hf O O Hf O O O O Hf O O Hf Hf Hf O O O O O O Hf O Hf O O O O O Hf O Hf Hf O Hf O Hf O O O O O O Hf O Hf O O O O O Hf Hf O O O O O C C O O C O C O C O O O O O O C O O C O O O O O O C O O C O C O C O C", "tags": "101011110110010110111010100010111101110000100001001010100100000101101100222222211122122112121111122112221122211121212121212121212211221212111211111111111111111111111111111111111111", "positions_angstrom": [[3.412, 1.073, 11.405], [9.276, 6.598, 9.16], [1.733, 9.695, 11.229], [2.996, 5.014, 5.443], [8.3, 1.862, 11.4], [8.107, 9.935, 10.722], [10.429, 4.664, 13.154], [9.902, 10.409, 12.59], [1.563, 6.036, 7.174], [8.776, 6.272, 10.666], [0.868, 0.36, 12.03], [9.256, 2.443, 7.728], [2.486, 1.594, 9.167], [6.638, 10.084, 17.009], [8.118, 1.306, 7.616], [7.035, 10.008, 13.085], [4.288, 5.065, 12.451], [5.619, 5.34, 8.714], [4.509, 9.312, 11.781], [3.312, 10.019, 10.854], [10.264, 3.767, 14.537], [3.418, 9.474, 7.697], [3.218, 2.93, 13.318], [8.483, 7.932, 8.642], [4.635, 0.678, 13.614], [4.455, 5.193, 6.146], [5.246, 6.572, 5.784], [1.819, 4.564, 6.51], [5.55, 10.404, 12.483], [4.248, 5.209, 7.804], [3.273, 1.361, 13.004], [1.555, 2.641, 10.031], [1.509, 4.921, 12.919], [9.637, 3.862, 11.976], [0.328, 7.123, 9.106], [8.727, 8.146, 12.558], [8.466, 9.677, 12.289], [2.492, 3.704, 10.864], [0.644, 3.569, 9.015], [4.739, 2.2, 7.86], [10.146, 8.079, 6.732], [4.772, 8.794, 7.121], [8.411, 6.633, 12.21], [6.522, 4.073, 8.195], [7.016, 1.912, 6.582], [3.622, 9.763, 9.3], [6.17, 6.789, 8.242], [5.929, 0.876, 11.222], [5.922, 2.996, 7.104], [5.887, 7.631, 6.868], [7.376, 0.871, 10.542], [8.675, 8.676, 7.216], [1.793, 0.737, 13.35], [8.685, 10.321, 7.265], [0.711, 1.672, 11.049], [0.257, 4.085, 6.407], [2.465, 3.141, 7.032], [9.453, 5.948, 13.276], [2.119, 8.528, 7.55], [7.323, 1.287, 9.031], [10.026, 3.853, 7.861], [3.101, 0.407, 6.964], [5.366, 3.873, 5.844], [5.818, 5.142, 11.86], [0.922, 7.451, 7.613], [8.219, 3.143, 12.326], [6.77, 3.83, 12.078], [9.201, 5.213, 8.261], [2.889, 4.2, 12.366], [5.513, 5.333, 10.29], [3.167, 1.871, 7.712], [7.318, 8.254, 6.378], [9.726, 2.443, 26.027], [8.371, 9.447, 27.488], [3.12, 5.943, 27.498], [8.37, 5.943, 27.489], [9.738, 5.942, 26.021], [7.069, 4.19, 27.127], [9.738, 9.444, 26.019], [9.468, 6.043, 23.724], [4.193, 0.734, 21.919], [6.921, 9.453, 23.704], [1.824, 7.693, 27.128], [7.075, 7.694, 27.119], [1.151, 7.662, 22.006], [8.312, 0.707, 25.538], [5.921, 2.445, 27.556], [0.228, 2.418, 22.263], [8.01, 7.737, 23.404], [3.062, 4.186, 25.547], [6.644, 4.187, 21.881], [1.816, 0.695, 27.135], [6.566, 7.685, 21.928], [4.227, 9.471, 23.879], [6.94, 5.947, 23.687], [4.093, 7.697, 21.939], [5.455, 9.467, 22.254], [0.668, 2.443, 27.557], [5.591, 4.191, 25.743], [5.487, 2.445, 22.292], [2.825, 4.168, 23.394], [4.486, 5.944, 26.025], [0.342, 4.191, 25.744], [5.93, 5.948, 27.547], [1.696, 2.436, 23.69], [9.47, 2.416, 23.906], [3.074, 7.695, 25.543], [5.59, 0.697, 25.743], [4.474, 2.445, 26.034], [1.443, 0.712, 21.852], [2.838, 0.704, 23.4], [1.717, 5.876, 23.645], [5.931, 9.442, 27.549], [8.916, 4.248, 18.66], [5.601, 7.695, 25.731], [9.096, 8.277, 21.646], [7.069, 0.696, 27.126], [6.94, 2.454, 23.708], [4.485, 9.445, 26.027], [0.275, 9.554, 22.214], [3.112, 2.446, 27.516], [2.736, 7.667, 23.403], [8.313, 4.184, 25.539], [8.05, 4.188, 23.391], [0.679, 5.947, 27.552], [1.713, 9.474, 23.667], [3.12, 9.446, 27.499], [4.239, 2.438, 23.896], [0.342, 0.698, 25.744], [3.061, 0.707, 25.548], [5.45, 5.928, 22.272], [4.222, 5.927, 23.89], [1.817, 4.19, 27.134], [8.362, 2.445, 27.507], [2.473, 5.678, 16.768], [0.353, 7.694, 25.734], [4.2, 4.16, 21.933], [8.326, 7.696, 25.534], [8.068, 0.701, 23.398], [0.256, 5.754, 22.137], [9.478, 9.416, 23.858], [0.678, 9.441, 27.55], [9.44, 4.065, 21.958], [9.454, 0.734, 21.94], [5.088, 3.837, 15.836], [9.349, 6.84, 17.083], [2.437, 5.915, 17.902], [2.44, 6.147, 19.039], [8.267, 2.813, 13.943], [4.786, 9.149, 18.979], [0.393, 1.702, 18.736], [2.766, 0.582, 16.26], [2.722, 1.68, 16.632], [0.274, 2.109, 19.77], [4.432, 3.819, 18.061], [6.638, 0.709, 21.91], [6.812, 6.318, 12.422], [2.826, 9.992, 15.882], [0.016, 8.877, 15.182], [1.308, 9.554, 18.953], [8.033, 3.514, 18.789], [8.943, 10.175, 17.226], [1.658, 7.846, 13.912], [7.794, 10.131, 17.117], [5.431, 9.516, 19.882], [5.968, 6.371, 18.724], [8.278, 6.718, 16.658], [9.6, 6.432, 20.525], [10.439, 6.944, 17.46], [1.431, 4.127, 21.814], [9.02, 7.579, 20.439], [0.694, 9.103, 19.924], [8.45, 8.06, 19.492], [5.697, 6.122, 19.779], [9.029, 2.653, 16.028], [4.752, 3.819, 16.944], [7.142, 2.782, 18.935], [9.179, 3.052, 14.917], [4.147, 8.779, 18.104], [0.842, 8.362, 14.552]]}, "structure_after_r2SCAN": {"cell_angstrom": [10.5, 10.5, 33.0], "elements": "O Si O O O O Si O O O Si O O O Si O O Si O Si O Si O O O Si O Si Si O Si Si O O O O Si O O O O O Si O O O O O Si Si Si Si O O O O O O O O Si O O Si Si Si O O Si O Si O Hf O O O Hf Hf Hf O O O Hf Hf O O O Hf Hf O O Hf O O O O Hf O O Hf Hf Hf O O O O O O Hf O Hf O O O O O Hf O Hf Hf O Hf O Hf O O O O O O Hf O Hf O O O O O Hf Hf O O O O O C C O O C O C O C O O O O O O C O O C O O O O O O C O O C O C O C O C", "tags": "101011110110010110111010100010111101110000100001001010100100000101101100222222211122122112121111122112221122211121212121212121212211221212111211111111111111111111111111111111111111", "positions_angstrom": [[3.379, 1.069, 11.419], [9.276, 6.598, 9.16], [1.714, 9.682, 11.204], [2.996, 5.014, 5.443], [8.283, 1.844, 11.413], [8.075, 9.921, 10.722], [10.423, 4.665, 13.14], [9.882, 10.384, 12.579], [1.563, 6.036, 7.174], [8.767, 6.284, 10.662], [0.846, 0.335, 12.02], [9.256, 2.443, 7.728], [2.486, 1.594, 9.167], [8.29, 10.23, 17.456], [8.118, 1.306, 7.616], [7.001, 10.018, 13.073], [4.283, 5.017, 12.456], [5.619, 5.34, 8.714], [4.484, 9.312, 11.778], [3.293, 10.02, 10.852], [10.286, 3.774, 14.521], [3.418, 9.474, 7.697], [3.146, 2.915, 13.354], [8.483, 7.932, 8.642], [4.607, 0.675, 13.61], [4.455, 5.193, 6.146], [5.246, 6.572, 5.784], [1.819, 4.564, 6.51], [5.519, 10.411, 12.474], [4.248, 5.209, 7.804], [3.233, 1.349, 13.023], [1.543, 2.627, 10.034], [1.499, 4.936, 12.894], [9.633, 3.847, 11.969], [0.328, 7.123, 9.106], [8.676, 8.143, 12.581], [8.432, 9.673, 12.292], [2.482, 3.677, 10.872], [0.644, 3.569, 9.015], [4.739, 2.2, 7.86], [10.146, 8.079, 6.732], [4.772, 8.794, 7.121], [8.384, 6.632, 12.206], [6.522, 4.073, 8.195], [7.016, 1.912, 6.582], [3.622, 9.763, 9.3], [6.17, 6.789, 8.242], [5.902, 0.873, 11.202], [5.922, 2.996, 7.104], [5.887, 7.631, 6.868], [7.36, 0.865, 10.543], [8.675, 8.676, 7.216], [1.764, 0.696, 13.348], [8.685, 10.321, 7.265], [0.691, 1.653, 11.039], [0.257, 4.085, 6.407], [2.465, 3.141, 7.032], [9.432, 5.936, 13.25], [2.119, 8.528, 7.55], [7.323, 1.287, 9.031], [10.026, 3.853, 7.861], [3.101, 0.407, 6.964], [5.366, 3.873, 5.844], [5.806, 5.116, 11.858], [0.922, 7.451, 7.613], [8.218, 3.126, 12.34], [6.774, 3.818, 12.075], [9.201, 5.213, 8.261], [2.87, 4.179, 12.372], [5.482, 5.322, 10.288], [3.167, 1.871, 7.712], [7.318, 8.254, 6.378], [10.759, 2.695, 26.022], [9.404, 9.699, 27.482], [4.154, 6.195, 27.492], [9.404, 6.194, 27.483], [10.772, 6.194, 26.015], [8.102, 4.442, 27.121], [10.772, 9.696, 26.013], [10.502, 6.297, 23.701], [5.232, 0.974, 21.916], [7.946, 9.694, 23.696], [2.857, 7.944, 27.122], [8.109, 7.945, 27.113], [2.197, 7.92, 21.948], [9.346, 0.959, 25.532], [6.954, 2.697, 27.55], [1.269, 2.67, 22.296], [9.038, 7.982, 23.403], [4.096, 4.437, 25.541], [7.693, 4.446, 21.853], [2.849, 0.947, 27.129], [7.612, 7.929, 21.912], [5.257, 9.712, 23.866], [7.966, 6.194, 23.69], [5.128, 7.959, 21.918], [6.491, 9.712, 22.256], [1.702, 2.695, 27.551], [6.625, 4.443, 25.737], [6.529, 2.685, 22.267], [3.87, 4.423, 23.388], [5.52, 6.195, 26.019], [1.376, 4.442, 25.739], [6.964, 6.2, 27.542], [2.734, 2.7, 23.695], [10.488, 2.671, 23.9], [4.108, 7.947, 25.537], [6.624, 0.949, 25.737], [5.507, 2.696, 26.028], [2.466, 0.97, 21.873], [3.879, 0.962, 23.403], [2.739, 6.156, 23.609], [6.965, 9.694, 27.543], [9.29, 4.083, 19.027], [6.634, 7.947, 25.725], [10.152, 8.513, 21.631], [8.102, 0.948, 27.12], [7.963, 2.707, 23.673], [5.519, 9.697, 26.021], [1.291, 9.838, 22.269], [4.145, 2.698, 27.51], [3.797, 7.933, 23.403], [9.346, 4.436, 25.533], [9.078, 4.439, 23.39], [1.712, 6.199, 27.546], [2.745, 9.712, 23.668], [4.153, 9.698, 27.493], [5.274, 2.692, 23.872], [1.376, 0.949, 25.738], [4.094, 0.959, 25.542], [6.496, 6.182, 22.235], [5.246, 6.186, 23.873], [2.851, 4.442, 27.128], [9.396, 2.697, 27.501], [3.539, 6.027, 16.839], [1.386, 7.946, 25.728], [5.236, 4.408, 21.916], [9.359, 7.947, 25.528], [9.09, 0.951, 23.403], [1.281, 5.991, 22.125], [10.494, 9.663, 23.856], [1.712, 9.692, 27.544], [10.482, 4.318, 21.96], [10.486, 0.992, 21.94], [5.545, 3.233, 15.725], [9.963, 6.526, 17.214], [3.36, 6.182, 17.974], [3.211, 6.328, 19.115], [8.297, 2.793, 13.949], [5.965, 9.4, 18.854], [1.775, 2.544, 18.677], [3.099, -0.2, 16.263], [3.256, 0.91, 16.515], [1.504, 2.608, 19.763], [4.778, 3.414, 17.906], [7.683, 0.938, 21.901], [6.788, 6.305, 12.406], [2.98, 9.204, 15.99], [-0.15, 8.839, 15.377], [2.884, 9.518, 19.417], [8.374, 3.41, 19.246], [10.479, 10.676, 17.932], [1.302, 7.983, 13.789], [9.384, 10.442, 17.701], [6.457, 9.75, 19.859], [6.505, 6.088, 18.648], [8.835, 6.405, 16.972], [10.625, 6.665, 20.497], [11.098, 6.625, 17.413], [2.469, 4.38, 21.813], [10.06, 7.825, 20.429], [1.888, 9.186, 20.069], [9.476, 8.307, 19.486], [6.494, 6.155, 19.776], [9.145, 2.546, 15.995], [5.157, 3.318, 16.813], [7.442, 2.738, 19.466], [9.236, 3.007, 14.903], [5.461, 9.061, 17.875], [0.577, 8.41, 14.58]]}, "run_times": ["melt and quench of 2 cells with the learned potential PET-MAD, 64 runs (180 atoms): 2,877 to 6,051 s each on 4 vCPUs (AMD EPYC, Intel Xeon).", "r²SCAN relaxation, 117 runs (180 atoms): 285 to 1,718 s each on 16 vCPUs (AMD EPYC, Intel Xeon).", "HSE06 single point, 3 runs (180 atoms): 545 to 676 s each on 16 vCPUs (AMD EPYC).", "r²SCAN relaxation, 4 runs (180 atoms): 902 to 1,943 s each on 16 vCPUs (AMD EPYC, Intel Xeon)."]}